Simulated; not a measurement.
{"formula": "CoAlOsO6", "space_group": "P-31c", "property": "electric field gradients and quadrupole couplings", "method": {"name": "r²SCAN+U (U = 2.3 eV on Co)", "program": "dft", "known_error": "These runs use the DFT code's usual PAW data, as the ground state did."}, "notes": ["The gradients are for atoms at rest. Vzz is the tensor's principal value of largest size. A coupling is the size of eQVzz/h, for the isotope's tabulated quadrupole moment Q (Stone, IAEA, INDC(NDS)-0833, 2021).", "Spin–orbit coupling is left out, which can move the gradients at and beside Os. In our tests it moved some heavy elements' by next to nothing, and Bi's in Bi₂Se₃ by over half.", "We haven't compared a gradient at Os with measurement, so the known error doesn't cover it.", "The gradients are those of the magnetic state, whose order, uneven filling of the orbitals or slight distortion can give a site a gradient or an asymmetry that the structure's symmetry forbids. Where it makes a site's atoms differ, the largest is given. An NQR line leaves out the hyperfine field of that order, which would split it.", "The gradient at Os depends on how its open d shell is filled, which spin–orbit coupling, left out here, can change. In our tests on four salts of Fe with nearly degenerate d orbitals, the splittings were mostly 1.6 to 3 times too large.", "The remaining notes are on the crystal's structure and ground state.", "The magnetic orders were compared without spin–orbit coupling, which is strong on Os, and can change which is lowest.", "r²SCAN+U can choose the wrong magnetic order, or give one to a crystal that really has none."], "caution": "Some of these results are doubtful; see the notes after them.", "values": {"sites": {"Co": {"Vzz_1e21_V_per_m2": 8.08, "asymmetry": 0.0, "isotope": "59Co", "quadrupole_coupling_size_MHz": 82.1, "highest_NQR_line_MHz": 17.6}, "Al": {"Vzz_1e21_V_per_m2": 0.12, "asymmetry": 0.0, "isotope": "27Al", "quadrupole_coupling_size_MHz": 0.416, "highest_NQR_line_MHz": 0.125}, "Os": {"Vzz_1e21_V_per_m2": 13.5, "asymmetry": 0.0, "Vzz_axis": "along c", "isotope": "189Os", "quadrupole_coupling_size_MHz": 280, "highest_NQR_line_MHz": 140}, "O": {"Vzz_1e21_V_per_m2": 3.54, "asymmetry": 0.42, "isotope": "17O", "quadrupole_coupling_size_MHz": 2.19, "highest_NQR_line_MHz": 0.636}}}, "structure": {"cell": {"a": 4.907, "c": 8.72}, "sites": [["Co", "2b", 0, 0, 0], ["Al", "2c", "1/3", "2/3", 0.25], ["Os", "2d", "2/3", "1/3", 0.25], ["O", "12i", -0.0001, 0.3535, 0.1334]], "relaxed_in": "r²SCAN+U (U = 2.3 eV on Co)", "starting_structure": "a calculated one from the Alexandria database"}, "ground_state": {"method": "r²SCAN+U", "program": "dft", "energy_above_hull_meV_per_atom": 97, "magnetic_order": "ferrimagnetic"}, "notes_on_the_results": {"notes": ["By Löwdin's projections in the DFT code, Os's d orbitals hold 5.51 electrons, and dxy + dx²−y² − (dxz + dyz)/2 − dz² is +0.02, with z along the axis of Vzz. These counts move charge from anions to cations, so they compare only between sites with like neighbours, and to about 0.03 electron. A positive imbalance makes Vzz more positive, but uneven p orbitals, which aren't counted, often outweigh it.", "At Co, Al and O, a coarser mesh of k-points may change the gradient by up to a quarter, or by 0.04 × 10²¹ V/m² where it is small.", "The remaining notes are on the crystal's structure and ground state.", "The electrons with a U may settle in several states, and this is the lowest that a search found in this cell.", "The crystal comes out as a metal with its U, which suits insulators: a U favours moments, and an order of charges or orbitals that would open a gap can be missed."]}, "run_times": {"this_property": ["r²SCAN+U single point with electric field gradients (18 atoms, 1,296 k-points, spin-polarised): 70 s on 16 vCPUs (Intel Xeon).", "r²SCAN+U single point with electric field gradients on a coarser k-mesh as a check (18 atoms, 600 k-points, spin-polarised): 2.4 min on 4 vCPUs (Intel Xeon).", "r²SCAN+U single point (18 atoms, 600 k-points, spin-polarised): 39 s on 16 vCPUs (Intel Xeon).", "Together these used 39 vCPU-minutes."]}}